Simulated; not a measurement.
{"formula": "SnB4S7", "space_group": "Pmn2_1", "property": "surface energy and band edges", "of": {"face": "(2 1 0)", "termination": "S, with BS at 0.18 Å and S at 0.40 Å beneath it as cut"}, "method": {"name": "r²SCAN on a slab, with HSE06 for the band edges that are marked so", "program": "dft", "known_error": "In our tests on ten faces, ionisation energies were on average 0.4 eV off in HSE06 and 0.8 in r²SCAN, and up to 1.1 and 1.7 too low (MgO), and seven faces' affinities 0.3 and 0.4 eV off on average, and up to 0.9 and 1.2; the surface energy is untested."}, "notes": ["The band edges are the crystal's own, and leave out the face's states in the gap.", "The cut breaks 6.5 B–S (1.95 to 1.96 Å) and 4.3 Sn–S (2.88 to 2.89 Å) bonds per nm², for the two new faces together.", "The slab is bare and stoichiometric. A learned potential (PET-OMat) chose its cut and starting positions, from which r²SCAN relaxed it, with its middle held. A reconstruction may have been missed.", "The values leave out spin–orbit coupling.", "The remaining notes are on the crystal's structure and ground state.", "The gap in r²SCAN is typically 20 to 30% too narrow, by our tests."], "values": {"surface_energy_J_per_m2": 0.35, "ionisation_energy_eV": 5.87, "electron_affinity_eV": 3.36, "ionisation_energy_hse06_eV": 6.15, "electron_affinity_hse06_eV": 3.13, "gap_at_face_eV": 1.86, "empty_surface_states_below_conduction_bottom_eV": 0.65, "tensile_surface_stress_averaged_over_directions_N_per_m": -0.2, "outer_atoms_move_out_from_slab_middle_A": {"S": 0.22}}, "structure": {"cell": {"a": 13.354, "b": 5.501, "c": 5.324}, "sites": [["Sn", "2a", 0, 0.1231, 0], ["B", "4b", 0.1255, 0.6624, 0.2742], ["B", "4b", 0.2485, 0.1706, 0.2949], ["S", "2a", 0, 0.8109, 0.3895], ["S", "4b", 0.1277, 0.3321, 0.3823], ["S", "4b", 0.128, 0.7092, 0.9178], ["S", "4b", 0.2388, 0.8371, 0.4182]], "relaxed_in": "r²SCAN", "starting_structure": "a calculated one from the Alexandria database", "slab": {"atoms": 120, "thickness_A": 21.2, "surface_cell": {"a": 5.32, "b": 17.3, "gamma": 90.0}}}, "ground_state": {"method": "r²SCAN", "program": "dft", "energy_above_hull_meV_per_atom": 16, "magnetic_order": "none"}, "run_times": {"this_property": ["The learned potential PET-OMat, first guess at the structure, which DFT may not use (24 atoms): 10 s on 4 vCPUs (AMD EPYC).", "The learned potential PET-OMat, screening and relaxations of candidate slabs, 4 runs: from 91 s (at most 128 atoms, 1 face) to 6.2 min (at most 128 atoms, 13 faces) on 16 vCPUs (AMD EPYC), summing to 12 min.", "r²SCAN relaxation in a fixed cell, 8 runs (cell with vacuum): from 18 s (48 atoms, 6 k-points, 5 steps) to 76 s (120 atoms, 4 k-points, 7 steps) on 16 vCPUs (AMD EPYC), summing to 4.7 min.", "r²SCAN single point, 11 runs (cell with vacuum): from 8 s (24 atoms, 16 k-points) to 54 s (120 atoms, 8 k-points) on 16 vCPUs (AMD EPYC), summing to 4.3 min.", "r²SCAN single point, 6 runs: from 14 s (24 atoms, 9 k-points, cell with vacuum) to 23 s (48 atoms, 16 k-points) on 4 vCPUs (AMD EPYC), summing to 1.8 min.", "r²SCAN single point with band energies, 4 runs (cell with vacuum): from 39 s (72 atoms, 8 k-points, bands at 18 k-points) to 2.6 min (120 atoms, 8 k-points, bands at 18 k-points) on 16 vCPUs (AMD EPYC), summing to 6.0 min.", "r²SCAN single point with band energies, 2 runs (24 atoms, bands at 1 k-point): 11 s (18 k-points) and 13 s (24 k-points) on 4 vCPUs (AMD EPYC).", "HSE06 single point with band energies (24 atoms, 24 k-points, bands at 1 k-point): 23 s on 16 vCPUs (AMD EPYC).", "HSE06 single point, 4 runs (cell with vacuum): from 27 s (24 atoms, 9 k-points) to 1.9 min (72 atoms, 3 k-points) on 16 vCPUs (AMD EPYC), summing to 4.5 min.", "Together these used 8.6 vCPU-hours.", "These runs were for 4 cuts of its faces together."]}}